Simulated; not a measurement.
{"formula": "Ni3Rh3Ir2", "space_group": "C2/m", "property": "relaxed structure and formation energy", "method": {"name": "r²SCAN", "program": "dft", "known_error": "On magnetic metals in our tests, it missed measured formation enthalpies by 0.08 eV per atom and volumes by 2% on average. Its competing phases and elements may have used any of our builds. Put on one zero, their energies agreed within 0.13 meV per atom in nine of ten, but about one magnetic run in fifty ended in another state."}, "notes": ["A learned potential took the relaxation's first steps, and DFT finished it. No distortion of lower symmetry was looked for, except any that an order of spins or orbitals brings, so the crystal may be unstable against one.", "The values with spin–orbit coupling rest on a further run, with no atom moved and the spins started along c. All the others leave it out.", "The hull is built from a list of measured and predicted phases of these elements, in the same method. Most of those were relaxed by a learned potential and then loosely by DFT, which in a few left the potential's cell as it was.", "In our tests the cohesive energies of 22 transition metals missed by 0.4 eV per atom on average, and a compound carries its elements' errors in proportion.", "The states at the Fermi level are averaged over about 0.1 eV.", "A label such as Ni1 counts that element's sites, in the structure's order.", "The formation energy is relative to ferromagnetic fcc Ni, fcc Rh and fcc Ir.", "Our list of phases has no other structure of this formula, so none was compared.", "r²SCAN can give a metal moments that are too large, or that the real one lacks, and can choose the wrong order."], "values": {"formation_energy_eV_per_atom": 0.034, "energy_above_hull_meV_per_atom": 51, "cohesive_energy_eV_per_atom": 5.53, "band_gap_eV": 0.0, "states_at_fermi_level_per_eV_per_atom": 1.21, "unenhanced_sommerfeld_coefficient_mJ_per_K2_per_mol_of_atoms": 2.86, "density_g_per_cm3": 14.06, "volume_Å3_per_atom": 12.84, "magnetic_order": "ferromagnetic", "kind_of_order_is_decided_in_this_method": true, "net_moment_μB_per_formula_unit": 3.59, "formation_energy_with_spin_orbit_eV_per_atom": 0.024, "band_gap_with_spin_orbit_eV": 0.0, "states_at_fermi_level_with_spin_orbit_per_eV_per_atom": 1.21, "dimensions_of_bonding": 3, "is_polar": false, "nearest_neighbours_Å": {"Ni–Ni": 2.53, "Ni–Ir": 2.57, "Rh–Ir": 2.6, "Ni–Rh": 2.61}, "neighbours": {"Ni1": "2 Ir at 2.57 Å, 6 Rh (2 at 2.62 and 4 at 2.64 Å) and 4 Ni at 2.62 Å [cuboctahedron]", "Ni2": "3 Ni (1 at 2.53 and 2 at 2.62 Å), 5 Rh (2 at 2.61, 2 at 2.62 and 1 at 2.63 Å) and 4 Ir (2 at 2.64 and 2 at 2.67 Å) [cuboctahedron]", "Rh1": "6 Ni (4 at 2.61 and 2 at 2.62 Å), 2 Ir at 2.65 Å and 4 Rh at 2.65 Å [cuboctahedron]", "Rh2": "4 Ir (2 at 2.60 and 2 at 2.65 Å), 5 Ni (2 at 2.62, 1 at 2.63 and 2 at 2.64 Å) and 3 Rh at 2.65 Å [cuboctahedron]", "Ir": "5 Ni (1 at 2.57, 2 at 2.64 and 2 at 2.67 Å), 5 Rh (2 at 2.60 and 3 at 2.65 Å) and 2 Ir at 2.62 Å [cuboctahedron]"}, "lowest_mixture_of_other_formulas": [{"formula": "Rh2Ir", "space_group": "Immm", "share_of_atoms": 0.562, "formation_energy_eV_per_atom": -0.025, "structure_is_from": "Alexandria"}, {"formula": "Ni", "share_of_atoms": 0.312}, {"formula": "NiIr", "space_group": "I4_1/amd", "share_of_atoms": 0.125, "formation_energy_eV_per_atom": -0.021, "structure_is_from": "Alexandria"}], "energy_above_that_mixture_meV_per_atom": 51}, "structure": {"cell": {"a": 5.245, "b": 10.442, "c": 4.558, "beta": 124.64}, "sites": [["Ni", "2a", 0, 0, 0], ["Ni", "4h", 0, 0.3787, 0.5], ["Rh", "2b", 0, 0.5, 0], ["Rh", "4h", 0, 0.1268, 0.5], ["Ir", "4g", 0, 0.2462, 0]], "relaxed_in": "r²SCAN", "before_relaxation": {"source": "a calculated one from the Alexandria database", "space_group": "C2/m", "cell": {"a": 5.299, "b": 10.556, "c": 4.584, "beta": 124.56}, "sites": [["Ni", "2a", 0, 0, 0], ["Ni", "4h", 0, 0.3752, 0.5], ["Rh", "2b", 0, 0.5, 0], ["Rh", "4h", 0, 0.1263, 0.5], ["Ir", "4g", 0, 0.2482, 0]]}}, "run_times": {"relaxation_and_ground_state": ["The learned potential PET-OMat, first guess at the structure, which DFT may not use (8 atoms): 10 s on 4 vCPUs (AMD EPYC).", "r²SCAN single point, 2 runs (8 atoms): 16 s (96 k-points, spin-polarised) and 17 s (432 k-points, light settings) on 4 vCPUs (AMD EPYC).", "r²SCAN single point, 12 runs (8 atoms): from 10 s to 24 s (both of those: 432 k-points, spin-polarised, light settings) on 16 vCPUs (AMD EPYC), summing to 3.1 min.", "r²SCAN relaxation, 3 runs (8 atoms): from 16 s (384 k-points, 6 steps) to 35 s (960 k-points, spin-polarised, 4 steps) on 16 vCPUs (AMD EPYC), summing to 74 s.", "r²SCAN single point with band energies (8 atoms, 960 k-points, bands at 572 k-points, spin-polarised): 46 s on 16 vCPUs (AMD EPYC).", "r²SCAN single point with density of states (8 atoms, 189 k-points, 1,512-point k-mesh for the density of states, spin-polarised): 21 s on 16 vCPUs (AMD EPYC).", "r²SCAN+SOC single point with density of states (8 atoms, 189 k-points, 1,512-point k-mesh for the density of states): 50 s on 16 vCPUs (AMD EPYC).", "Together these used 1.7 vCPU-hours."]}}